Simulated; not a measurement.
{"series": "Single impacts of O at 25 eV on amorphous SiO₂, along the normal, aimed at a point 0.1 Å from the highest atom of the first element in the host's formula", "what_changes": "the surface's ending or coverage, and with it the atoms at the aim", "about": "These values are gathered from the members' own records, and the series may have further members that aren't given here. A pair of members is compared in the methods that have both. The methods disagree on it if two put it in opposite orders, each by more than any stated margin, and it's otherwise too close to tell if one is within that margin. Signs are counted likewise. A percentage is null where the mean size is within the margin. Agreement between methods doesn't show that they're right.", "quantities": [{"quantity": "the projectile's greatest depth beneath the top layer of Si atoms, in Å", "methods_and_checks": ["Each value is from one trajectory of a neutral atom into a slab at rest, by Born–Oppenheimer dynamics in VASP in the functional that is named. It hasn't been checked against measurements. That layer's height is the one above which the slab at rest has about one such atom per 30 Å²."], "members": [{"member": "a rearranged form of amorphous SiO₂ with F", "note": "Its highest Si, which is bonded to 3 O and 1 F, lies 1.1 Å above that layer, and its highest atom of any kind 2.3 Å. The run in r²SCAN was stopped early, at 131 fs. Its own record lists a doubt.", "r²SCAN": -2.11}, {"member": "amorphous SiO₂ with 1.4 free OH per nm²", "note": "Its highest Si, which is bonded to 4 O, lies 0.7 Å above that layer, and its highest atom of any kind 1.8 Å. Its own record lists a doubt.", "r²SCAN": -1.74, "PBEsol": -1.71, "RPBE": -1.73}]}, {"quantity": "the greatest kinetic energy of any of the slab's atoms, in eV", "methods_and_checks": ["Each value is from one trajectory of a neutral atom into a slab at rest, by Born–Oppenheimer dynamics in VASP in the functional that is named. It hasn't been checked against measurements."], "members": [{"member": "a rearranged form of amorphous SiO₂ with F", "note": "The run in r²SCAN was stopped early, at 131 fs. Its own record lists a doubt.", "r²SCAN": 6.12}, {"member": "amorphous SiO₂ with 1.4 free OH per nm²", "note": "Its own record lists a doubt.", "r²SCAN": 13.78, "PBEsol": 14.3, "RPBE": 13.65}]}, {"quantity": "the potential energy at the step with the greatest force on the projectile, in eV", "methods_and_checks": ["Single points in VASP on structures from one r²SCAN trajectory for each member, counted from the slab at rest and the projectile far away. All the methods share those structures, and what an impact leaves is partly chance, so their agreement doesn't make a jump between members a trend. No such energy has been checked against a measurement."], "members": [{"member": "a rearranged form of amorphous SiO₂ with F", "note": "The run in r²SCAN was stopped early, at 131 fs. Its own record lists a doubt.", "r²SCAN": 10.28, "r²SCAN+rVV10": 10.21, "PBEsol": 9.3, "RPBE": 10.48}, {"member": "amorphous SiO₂ with 1.4 free OH per nm²", "note": "Its own record lists a doubt.", "r²SCAN": 16.77, "r²SCAN+rVV10": 16.7, "PBEsol": 15.86, "RPBE": 17.34}], "agreement": {"margin": 0.2, "all methods": {"on_each_member's_sign": {"agree": 2, "disagree": 0}, "on_each_pair's_order": {"agree": 1, "disagree": 0}}, "r²SCAN+rVV10 against r²SCAN": {"on_each_member's_sign": {"agree": 2, "disagree": 0}, "on_each_pair's_order": {"agree": 1, "disagree": 0}, "mean_difference": -0.07, "mean_absolute_difference_as_percent_of_the_mean_size": 0.5, "mean_absolute_difference_in_changes_between_members_as_percent_of_their_mean_size": 0.0}, "PBEsol against r²SCAN": {"on_each_member's_sign": {"agree": 2, "disagree": 0}, "on_each_pair's_order": {"agree": 1, "disagree": 0}, "mean_difference": -0.945, "mean_absolute_difference_as_percent_of_the_mean_size": 7.0, "mean_absolute_difference_in_changes_between_members_as_percent_of_their_mean_size": 1.1}, "RPBE against r²SCAN": {"on_each_member's_sign": {"agree": 2, "disagree": 0}, "on_each_pair's_order": {"agree": 1, "disagree": 0}, "mean_difference": 0.385, "mean_absolute_difference_as_percent_of_the_mean_size": 2.8, "mean_absolute_difference_in_changes_between_members_as_percent_of_their_mean_size": 5.7}}}]}